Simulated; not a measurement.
{"formula": "Sr2SnSbAs", "space_group": "P2_1/m", "property": "band gap under pressure", "method": {"name": "r²SCAN+rVV10, from cells of slightly less and more volume with the shape and atoms relaxed, at 0 K", "program": "dft", "known_error": "In our tests of r²SCAN on nine mostly stiff crystals without moments, the gap's dE/d ln V was on average 1.0 eV from the measured one and its dE/dP 7 meV per GPa, though a soft crystal's error per GPa can be many times that."}, "notes": ["The slopes leave out spin–orbit coupling, which can change them.", "The remaining notes are on the crystal's structure and ground state.", "Without spin–orbit coupling, a narrow gap in r²SCAN+rVV10 of a compound of Sb, Te, Hg or Tl can be too wide as well as too narrow."], "values": {"gap_slope_with_pressure_meV_per_GPa": 57.6, "gap_slope_with_log_volume_eV": -1.95, "least_direct_gap_slope_with_log_volume_eV": -2.1, "hydrostatic_bulk_modulus_GPa": 33.8}, "structure": {"cell": {"a": 7.05, "b": 4.49, "c": 11.239, "beta": 107.03}, "sites": [["Sr", "2e", 0.1617, 0.25, 0.379], ["Sr", "2e", 0.7778, 0.25, 0.019], ["Sn", "2e", 0.3398, 0.25, 0.7783], ["Sb", "2e", 0.6613, 0.25, 0.3838], ["As", "2e", 0.9781, 0.25, 0.8165]], "relaxed_in": "r²SCAN+rVV10", "starting_structure": "a calculated one from the Alexandria database"}, "ground_state": {"method": "r²SCAN+rVV10", "program": "dft", "energy_above_hull_meV_per_atom": 70, "band_gap_eV": 0.52, "band_gap_with_spin_orbit_eV": 0.47, "magnetic_order": "none"}, "notes_on_the_results": {"notes": ["With 2% less and more volume (steps of 0.02 in ln V), and the shape and atoms relaxed, the pressure changes by +0.70 and −0.65 GPa, which is a bulk modulus of 33.8 GPa. Each 1% of volume changes a by 0.52%, b by 0.25% and c by 0.28%, and the angles too.", "The r²SCAN+rVV10 gap changes by +40 meV when squeezed and by −38 meV when stretched, so dE/d ln V is −1.95 eV and dE/dP is 57.6 meV per GPa.", "The least direct gap changes by +43 meV when squeezed and by −42 meV when stretched, so its dE/d ln V is −2.10 eV and its dE/dP is 62.3 meV per GPa."]}, "run_times": {"this_property": ["r²SCAN+rVV10 relaxation in a fixed cell, 7 runs (10 atoms, 120 k-points): from 11 s (1 step) to 31 s (6 steps) on 16 vCPUs (Intel Xeon), summing to 2.5 min.", "r²SCAN+rVV10 single point with band energies, 3 runs (10 atoms): from 11 s to 12 s (both of those: 72 k-points, bands at 43 k-points) on 16 vCPUs (Intel Xeon), summing to 34 s.", "Together these used 48 vCPU-minutes."]}}